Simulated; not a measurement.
{"formula": "NH4VO2(SO4)·3H2O", "space_group": "P2_1", "property": "orbital make-up of the electronic states", "method": {"name": "r²SCAN+rVV10, with Löwdin's projections of the states", "program": "our DFT code", "known_error": "In our tests on 61 crystals, our DFT code and VASP agreed within 0.05 eV on a centre and 1 point on a share nine times in ten, but another choice of orbitals often changes a share by 10 to 60% of itself, and typically moves a centre by 0.1 eV, or by 0.3 for an early metal's d and 0.7 for a metal's p."}, "notes": ["Our DFT code projects the states on free atoms' orbitals, made orthogonal by Löwdin's method, and our own script averages over energy, so counts and shares are approximate.", "A shell's centre is the mean energy of the middle 80% of its filled states, over all its element's atoms, and its marks are the means around their 10% and 90% points. Its count includes its share of the bonds, so a formally empty shell has one too.", "What a shell has below the lowest energy that is counted, as in the 2s bands of N, O and F, is left out, so its count can be short.", "Energies are from the valence-band top, and states are counted down to −12 eV. A shell may have gaps between its marks, so its centre is a mean and needn't be a level. Weight in a distant band can pull a mark far out, and the centre too.", "The shares of the highest filled and the lowest empty state are means over any states that are degenerate with them. Those within 0.3 eV can differ, since a flatter band nearby can outweigh that state.", "The rest of the states lies in shells that aren't named, such as most elements' outer s, or in no orbital, as between the atoms. Most metals' empty p shells aren't projected on, so their neighbours' counts and shares take in part of that weight.", "The remaining notes are on the crystal's structure and ground state.", "In our tests on thirteen oxides of pentavalent V, the gap in r²SCAN was from 13% narrower than the measured one to 30% wider, and more often wider."], "values": {"filled_shells": {"N 2p": {"electrons_per_atom": 4.2, "centre_eV": -6.27, "lower_mark_eV": -6.8, "upper_mark_eV": -4.1}, "H 1s": {"electrons_per_atom": 0.4, "centre_eV": -6.51, "lower_mark_eV": -7.3, "upper_mark_eV": -4.5}, "V 3d": {"electrons_per_atom": 2.9, "centre_eV": -2.64, "lower_mark_eV": -5.3, "upper_mark_eV": -1.3}, "S 3p": {"electrons_per_atom": 1.2, "centre_eV": -6.05, "lower_mark_eV": -7.2, "upper_mark_eV": -3.3}, "O 2p": {"electrons_per_atom": 4.9, "centre_eV": -2.76, "lower_mark_eV": -6.8, "upper_mark_eV": -0.4}}, "shares_within_0.3_eV_of_the_valence_band_top_percent": {"O 2p": 98, "the rest": 1}, "shares_within_0.3_eV_of_the_conduction_band_bottom_percent": {"V 3d": 73, "O 2p": 22, "H 1s": 1, "S 3p": 1, "the rest": 3}, "shares_of_the_highest_filled_state_percent": {"O 2p": 98, "the rest": 1}, "shares_of_the_lowest_empty_state_percent": {"V 3d": 74, "O 2p": 20, "H 1s": 2, "S 3p": 1, "the rest": 4}}, "structure": {"cell": {"a": 6.178, "b": 9.669, "c": 6.612, "beta": 108.3}, "sites": [["N", "2a", 0.1908, 0.0016, 0.1738], ["H", "2a", 0.0385, 0.1192, 0.6603], ["H", "2a", 0.0696, 0.0027, 0.2502], ["H", "2a", 0.1151, 0.0212, 0.0144], ["H", "2a", 0.1827, 0.6218, 0.2595], ["H", "2a", 0.275, 0.5682, 0.6922], ["H", "2a", 0.267, 0.9056, 0.1914], ["H", "2a", 0.3123, 0.435, 0.8247], ["H", "2a", 0.3086, 0.0774, 0.2343], ["H", "2a", 0.382, 0.6977, 0.0668], ["H", "2a", 0.4698, 0.2083, 0.6978], ["V", "2a", 0.1179, 0.35, 0.3844], ["S", "2a", 0.4213, 0.8591, 0.7274], ["O", "2a", 0.0389, 0.2911, 0.146], ["O", "2a", 0.0564, 0.5627, 0.2754], ["O", "2a", 0.1862, 0.2114, 0.5369], ["O", "2a", 0.1831, 0.8819, 0.5794], ["O", "2a", 0.2119, 0.4754, 0.6931], ["O", "2a", 0.3737, 0.7213, 0.2069], ["O", "2a", 0.4342, 0.4029, 0.407], ["O", "2a", 0.4539, 0.7116, 0.7806], ["O", "2a", 0.4668, 0.9459, 0.9149]], "relaxed_in": "r²SCAN+rVV10", "starting_structure": "a calculated one from the Materials Project"}, "ground_state": {"method": "r²SCAN+rVV10", "program": "our DFT code", "energy_above_hull_meV_per_atom": 8, "magnetic_order": "none"}, "run_times": {"this_property": ["Our DFT code, r²SCAN+rVV10 single point with density of states (44 atoms, 60 k-points, 540-point k-mesh for the density of states): 1.9 min on 16 vCPUs (AMD EPYC)."]}}